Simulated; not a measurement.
{"series": "RhF6* + H* → RhF5* + HF* on MnP-type RhSi(011)", "what_changes": "the layer that covers the face", "about": "These values are gathered from the members' own records, and the series may have further members that aren't given here. A pair of members is compared in the methods that have both. The methods disagree on it if two put it in opposite orders, each by more than any stated margin, and it's otherwise too close to tell if one is within that margin. Signs are counted likewise. A percentage is null where the mean size is within the margin. Agreement between methods doesn't show that they're right.", "quantities": [{"quantity": "the top above the reactants, in eV", "methods_and_checks": ["Plane-wave PAW DFT. rev-vdW-DF2 made the structures and vibrations, from starts that learned potentials proposed, and r²SCAN+rVV10, optB88-vdW and RPBE are single points on those structures. optB88-vdW is close kin to rev-vdW-DF2, so their agreement shows little. RPBE has no dispersion, so it binds large fragments too weakly, to the slab and to each other. A star marks what is adsorbed. Energies are electronic, with no zero-point energy unless they say so. PET-MAD ran with D3 dispersion. A covered cell keeps its whole layer, and no barrier to getting through that is counted. Against 15 barriers of small molecules on Ru, Rh, Ir and NiAl, derived from measurements (three are those of functionals that match molecular beams, one of them RPBE), the mean absolute error was 0.41 eV (46% of the mean size) in rev-vdW-DF2, 0.50 (55%) in r²SCAN+rVV10, 0.35 (39%) in optB88-vdW and 0.16 (18%) in RPBE. On average rev-vdW-DF2 put the 7 from the gas 0.56 eV (77%) too low, the 5 splittings on the surface 0.29 eV (31%) too low and the 3 recombinations 0.28 eV (22%) too high. In rev-vdW-DF2, 29 differences between them of over 0.2 eV (0.87 on average) were 58% off, and 86% had the right sign. So rev-vdW-DF2 missed our pass mark (0.2 eV and 25%, with differences under 50% off and 85% right in sign). RPBE met it. Trends between faces are barely tested. No measured case had a halogen, a precursor or a large ligand, or was on Mo or a silicide. That check is of clean faces. Among spectators only two values were checked, water's binding among O on Ru and CO's barrier to burning among O on Rh (with 0.44 of a layer, against the measured 0.5), and the mean absolute error was 0.18 eV (20% of the mean size) in rev-vdW-DF2, 0.33 (37%) in r²SCAN+rVV10, 0.18 (21%) in optB88-vdW and 0.27 (30%) in RPBE. These are too few for a pass."], "members": [{"member": "none", "note": "On the lowest proposed path DFT couldn't converge this step's saddle, so the barrier is only an estimate, which may be too high or too low.", "r²SCAN+rVV10": 1.1, "optB88-vdW": 1.27, "RPBE": 1.61}, {"member": "H*, 20 in the cell, or 12.6 a nm²", "note": "On the lowest proposed path DFT couldn't converge this step's saddle, so the barrier is only an estimate, which may be too high or too low. Its own record lists doubts. ", "r²SCAN+rVV10": 1.47, "optB88-vdW": 1.39, "RPBE": 1.41}]}]}